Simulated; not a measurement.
{"formula": "Hg3Se2Br2", "space_group": "C2/m", "property": "refractive index and optical absorption", "method": {"name": "r²SCAN+rVV10 by independent particles, moved to HSE06's gap, without excitons, local fields, phonons or spin–orbit coupling", "program": "dft", "known_error": "In our tests on 54 crystals with direct gaps over 1.2 eV, it missed the refractive index measured below the gap by 3% on average, while Abbe numbers were about a quarter too high, and absorption near the edge was often only half the measured."}, "notes": ["If p, d or f levels of Hg form a band edge, spin–orbit coupling mixes them, which can brighten a weak or forbidden transition, though not one that parity forbids, and can shrink the spread between polarisations.", "The onsets share the error of HSE06's gap. In our tests on 150 semiconductors to which it gave 1 to 4 eV, HSE06 missed the measured gap by 0.3 eV on average, and was up to about 1 eV too narrow in ionic ones.", "The remaining notes are on the crystal's structure and ground state.", "The gap in r²SCAN+rVV10 is typically 20 to 30% too narrow, by our tests."], "structure": {"cell": {"a": 17.515, "b": 9.339, "c": 9.889, "beta": 90.53}, "sites": [["Hg", "4e", 0.25, 0.25, 0], ["Hg", "4g", 0, 0.2382, 0], ["Hg", "4i", 0.2262, 0, 0.2842], ["Hg", "4i", 0.4723, 0, 0.7263], ["Hg", "8j", 0.1231, 0.224, 0.7044], ["Se", "8j", 0.0202, 0.232, 0.2535], ["Se", "8j", 0.2334, 0.268, 0.2538], ["Br", "4i", 0.1173, 0, 0.5057], ["Br", "4i", 0.1272, 0, 0.9764], ["Br", "4i", 0.3762, 0, 0.4718], ["Br", "4i", 0.3768, 0, 0.0259]], "relaxed_in": "r²SCAN+rVV10", "starting_structure": "a measured one from the Crystallography Open Database"}, "values": {"refractive_index_at_long_wavelengths": 2.47, "electronic_permittivity": 6.08, "refractive_index_at_589_nm": 2.65, "refractive_index_at_589_nm_by_polarisation": {"along b": 2.64, "at 20° from c": 2.64, "at 21° from a": 2.67}, "birefringence_at_long_wavelengths": 0.011, "birefringence_at_589_nm": 0.029, "abbe_number": null, "onset_of_direct_absorption_at_1_per_μm_eV": 2.8, "onset_above_band_gap_eV": 0.48, "onset_of_direct_absorption_at_10_per_μm_eV": 3.41, "direct_absorption_at_589_nm_per_μm": 0, "efficiency_of_an_ideal_solar_cell_0.5_μm_thick_by_direct_absorption_percent": 5.8}, "ground_state": {"method": "r²SCAN+rVV10", "program": "dft", "energy_above_hull_meV_per_atom": 0, "magnetic_order": "none"}, "notes_on_the_results": {"notes": ["Every transition is moved up by 0.59 eV, which makes the least direct gap 2.44 eV, as in HSE06. The band gap in HSE06 is 2.32 eV, and without phonons nothing is absorbed between the two.", "The transition across r²SCAN+rVV10's least direct gap, at Γ, is forbidden or nearly so: its Kane energy 2|p|²/m is under 0.01 eV. The first transition at that point whose mean Kane energy is 1 eV or more lies 0.28 eV higher.", "Direct absorption that is under 1 per μm, but can still matter in a thick piece, begins at the least direct gap of 2.44 eV.", "Some polarisation reaches 1 per μm at 2.74 eV, and at 3.07 eV all of them do, a spread of 0.34 eV. The first polarisation lies along a and the last along b, 90° apart.", "Up to 9 eV, the mean ε₂, smoothed by 0.1 eV, has peaks of 9.5 at 4.5 eV, 9.6 at 5.7 eV and 5.2 at 7.8 eV.", "The mean index rises by 0.1759 from 656 to 486 nm, for an Abbe number of 9.4, which doesn't count, since the crystal absorbs at or near those wavelengths.", "Sunlight (AM1.5G) offers 8.6 mA/cm² above the band gap of 2.32 eV, of which a film 500 nm thick on a mirror, with no reflection at its front, absorbs 3.2 by direct transitions. With only the radiative loss of a perfect absorber with that gap, a film's efficiency would be 5.8%."]}, "run_times": {"this_property": ["HSE06 single point with band energies (28 atoms, 15 k-points, bands at 5 k-points): 2.9 min on 32 vCPUs (Intel Xeon).", "r²SCAN+rVV10 single point with independent-particle optics, 2 runs (28 atoms, 3×3×3 k-mesh): 57 s (1 k-point for the optics, 52 empty bands) and 51 min (142 empty bands, k·p interpolation between the k-points) on 16 vCPUs (Intel Xeon).", "Together these used 15 vCPU-hours."]}}